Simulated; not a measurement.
{"series": "H that takes the H off one passivated site (at H107, a dangling bond on Ge, backed by two Si and one Ge) in a stack of SiO₂ on relaxed Si₀.₅Ge₀.₅(001), by that H", "what_changes": "that H", "about": "These values are gathered from the members' own records, and the series may have further members that aren't given here. A pair of members is compared in the methods that have both. The methods disagree on it if two put it in opposite orders, each by more than any stated margin, and it's otherwise too close to tell if one is within that margin. Signs are counted likewise. A percentage is null where the mean size is within the margin. Agreement between methods doesn't show that they're right.", "quantities": [{"quantity": "the barrier from the start, in eV", "methods_and_checks": ["Plane-wave PAW DFT, with waves that fade out about a cutoff of 510 eV and end at 561, the one k-point (¼, ¼, ¼) and 0.01 eV of Gaussian smearing. A learned potential proposed each route, and r²SCAN and HSE06 each relaxed its ends and its elastic band, unless a member's note says otherwise. The other hybrids are single points on HSE06's path, and the other functionals on r²SCAN's. Each member has its own lowest route, so the partner atoms can differ, as well as what the series changes. A route has a start and an end. Each is this route's own local minimum, with the reactants or the products side by side, and their lowest form can lie well under it. A site alone was relaxed once from the clean stack's structure, with no search for lower forms. Against 10 measured activation energies of H₂'s reaction with dangling bonds and of the H's loss, with zero-point terms, HSE06 was 0.35 eV off on average (16% of their size). That missed our marks, but beat predicting no change between like cases. The others' mean misses were: HISS 0.36 eV (17%), r²SCAN 0.39 eV (18%). At the Si and Ge of a channel, its barriers counted from H₂ in the gas were on average 0.33 eV too low (21%), and its energies to free an H atom 0.48 eV too high (18%). Some of the measured barriers count from H₂ dissolved in the oxide, which could move that first error by 0.1 eV (6%) either way. Those are all in Si, SiGe, SiC or SiO₂, and no other material's, passivant's or step's energy was checked. For SiO₂ on relaxed Si₀.₅Ge₀.₅(001), the HSE06 barrier for electrons from Si₀.₅Ge₀.₅ into amorphous SiO₂, as a mean over its interfaces, is 0.82 eV (27%) under one laboratory's measurement. "], "members": [{"member": "H in a bond of the channel, with the charge +1", "note": "The step is Ge–H + H in a bond of the channel → bare Ge + H₂, in a cell of charge +1.", "HSE06": 0.78, "HISS": 0.92, "r²SCAN": 0.75}, {"member": "a proton on an anion", "note": "The step is Ge–H + H on an anion → bare Ge + H₂, in a cell of charge +1. In r²SCAN another route's start, with the reactants placed otherwise, lies 0.08 eV under this one's, so the barrier from there is that much higher.", "HSE06": 0.14, "HISS": 0.24, "r²SCAN": 0.06}], "agreement": {"margin": 0.05, "all methods": {"on_each_member's_sign": {"agree": 2, "disagree": 0}, "on_each_pair's_order": {"agree": 1, "disagree": 0}}, "HISS against HSE06": {"on_each_member's_sign": {"agree": 2, "disagree": 0}, "on_each_pair's_order": {"agree": 1, "disagree": 0}, "mean_difference": 0.12, "mean_absolute_difference_as_percent_of_the_mean_size": 26.1, "mean_absolute_difference_in_changes_between_members_as_percent_of_their_mean_size": 6.3}, "r²SCAN against HSE06": {"on_each_member's_sign": {"agree": 2, "disagree": 0}, "on_each_pair's_order": {"agree": 1, "disagree": 0}, "mean_difference": -0.055, "mean_absolute_difference_as_percent_of_the_mean_size": 12.0, "mean_absolute_difference_in_changes_between_members_as_percent_of_their_mean_size": 7.8}}}, {"quantity": "the reverse barrier, in eV", "methods_and_checks": ["Plane-wave PAW DFT, with waves that fade out about a cutoff of 510 eV and end at 561, the one k-point (¼, ¼, ¼) and 0.01 eV of Gaussian smearing. A learned potential proposed each route, and r²SCAN and HSE06 each relaxed its ends and its elastic band, unless a member's note says otherwise. The other hybrids are single points on HSE06's path, and the other functionals on r²SCAN's. Each member has its own lowest route, so the partner atoms can differ, as well as what the series changes. A route has a start and an end. Each is this route's own local minimum, with the reactants or the products side by side, and their lowest form can lie well under it. A site alone was relaxed once from the clean stack's structure, with no search for lower forms. Against 10 measured activation energies of H₂'s reaction with dangling bonds and of the H's loss, with zero-point terms, HSE06 was 0.35 eV off on average (16% of their size). That missed our marks, but beat predicting no change between like cases. The others' mean misses were: HISS 0.36 eV (17%), r²SCAN 0.39 eV (18%). At the Si and Ge of a channel, its barriers counted from H₂ in the gas were on average 0.33 eV too low (21%), and its energies to free an H atom 0.48 eV too high (18%). Some of the measured barriers count from H₂ dissolved in the oxide, which could move that first error by 0.1 eV (6%) either way. Those are all in Si, SiGe, SiC or SiO₂, and no other material's, passivant's or step's energy was checked. For SiO₂ on relaxed Si₀.₅Ge₀.₅(001), the HSE06 barrier for electrons from Si₀.₅Ge₀.₅ into amorphous SiO₂, as a mean over its interfaces, is 0.82 eV (27%) under one laboratory's measurement. "], "members": [{"member": "H in a bond of the channel, with the charge +1", "note": "The step is Ge–H + H in a bond of the channel → bare Ge + H₂, in a cell of charge +1.", "HSE06": 0.86, "HISS": 0.93, "r²SCAN": 0.85}, {"member": "a proton on an anion", "note": "The step is Ge–H + H on an anion → bare Ge + H₂, in a cell of charge +1. In r²SCAN another route's start, with the reactants placed otherwise, lies 0.08 eV under this one's, so the barrier from there is that much higher.", "HSE06": 0.39, "HISS": 0.42, "r²SCAN": 0.41}], "agreement": {"margin": 0.05, "all methods": {"on_each_member's_sign": {"agree": 2, "disagree": 0}, "on_each_pair's_order": {"agree": 1, "disagree": 0}}, "HISS against HSE06": {"on_each_member's_sign": {"agree": 2, "disagree": 0}, "on_each_pair's_order": {"agree": 1, "disagree": 0}, "mean_difference": 0.05, "mean_absolute_difference_as_percent_of_the_mean_size": 8.0, "mean_absolute_difference_in_changes_between_members_as_percent_of_their_mean_size": 8.5}, "r²SCAN against HSE06": {"on_each_member's_sign": {"agree": 2, "disagree": 0}, "on_each_pair's_order": {"agree": 1, "disagree": 0}, "mean_difference": 0.005, "mean_absolute_difference_as_percent_of_the_mean_size": 2.4, "mean_absolute_difference_in_changes_between_members_as_percent_of_their_mean_size": 6.4}}}, {"quantity": "the reaction energy, in eV", "methods_and_checks": ["Plane-wave PAW DFT, with waves that fade out about a cutoff of 510 eV and end at 561, the one k-point (¼, ¼, ¼) and 0.01 eV of Gaussian smearing. A learned potential proposed each route, and r²SCAN and HSE06 each relaxed its ends and its elastic band, unless a member's note says otherwise. The other hybrids are single points on HSE06's path, and the other functionals on r²SCAN's. Each member has its own lowest route, so the partner atoms can differ, as well as what the series changes. A route has a start and an end. Each is this route's own local minimum, with the reactants or the products side by side, and their lowest form can lie well under it. A site alone was relaxed once from the clean stack's structure, with no search for lower forms. Against 10 measured activation energies of H₂'s reaction with dangling bonds and of the H's loss, with zero-point terms, HSE06 was 0.35 eV off on average (16% of their size). That missed our marks, but beat predicting no change between like cases. The others' mean misses were: HISS 0.36 eV (17%), r²SCAN 0.39 eV (18%). At the Si and Ge of a channel, its barriers counted from H₂ in the gas were on average 0.33 eV too low (21%), and its energies to free an H atom 0.48 eV too high (18%). Some of the measured barriers count from H₂ dissolved in the oxide, which could move that first error by 0.1 eV (6%) either way. Those are all in Si, SiGe, SiC or SiO₂, and no other material's, passivant's or step's energy was checked. For SiO₂ on relaxed Si₀.₅Ge₀.₅(001), the HSE06 barrier for electrons from Si₀.₅Ge₀.₅ into amorphous SiO₂, as a mean over its interfaces, is 0.82 eV (27%) under one laboratory's measurement. "], "members": [{"member": "H in a bond of the channel, with the charge +1", "note": "The step is Ge–H + H in a bond of the channel → bare Ge + H₂, in a cell of charge +1.", "HSE06": -0.08, "HISS": -0.01, "r²SCAN": -0.1}, {"member": "a proton on an anion", "note": "The step is Ge–H + H on an anion → bare Ge + H₂, in a cell of charge +1. In r²SCAN another route's start, with the reactants placed otherwise, lies 0.08 eV under this one's, so the barrier from there is that much higher.", "HSE06": -0.25, "HISS": -0.19, "r²SCAN": -0.35}], "agreement": {"margin": 0.05, "all methods": {"on_each_member's_sign": {"agree": 1, "disagree": 0, "too_close_to_tell": 1}, "on_each_pair's_order": {"agree": 1, "disagree": 0}}, "HISS against HSE06": {"on_each_member's_sign": {"agree": 1, "disagree": 0, "too_close_to_tell": 1}, "on_each_pair's_order": {"agree": 1, "disagree": 0}, "mean_difference": 0.065, "mean_absolute_difference_as_percent_of_the_mean_size": 39.4, "mean_absolute_difference_in_changes_between_members_as_percent_of_their_mean_size": 5.9}, "r²SCAN against HSE06": {"on_each_member's_sign": {"agree": 2, "disagree": 0}, "on_each_pair's_order": {"agree": 1, "disagree": 0}, "mean_difference": -0.06, "mean_absolute_difference_as_percent_of_the_mean_size": 36.4, "mean_absolute_difference_in_changes_between_members_as_percent_of_their_mean_size": 47.1}}}]}